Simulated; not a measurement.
{"material": "amorphous SiO₂/largely crystalline HfO₂ with an oxide layer of 50% Nb and 50% Tb", "family": "dipole layers between amorphous silica and largely crystalline hafnia", "design": {"dopant": "Nb", "codopant": "Tb", "share": 50}, "added_cations_1e14_per_cm2": {"Nb": 3.63, "Tb": 3.63}, "method": "Learned potentials made this structure. NEP89 quenched the two films, and PET-MAD relaxed them, and then, with every mass set to 25 u, melted the middle of the stack at 5000 K, held it at 3200 K for 4.5 ps, cooled it to 1400 K in 9 ps and then to 100 K, and relaxed it. r²SCAN in our DFT code at 500 eV (PAW, Γ point, dipole correction) then relaxed it for up to 12 steps, towards 0.12 eV/Å. Atoms tagged 0 stayed where the potentials put them, and those tagged 2 moved as one body. The undoped stacks' and crystalline oxides' values were calculated beforehand in our DFT code, with the same PAW files. A threshold shift is the vacuum step of a blank, which is the same stack with a layer of HfO₂, less this stack's. The learned potential is poor for open 4f shells, so it melted Y in place of Tb, and only the DFT relaxation tells the two apart. There Tb is trivalent, with its 4f electrons held in the core, so their levels are left out of the gap.", "check_against_measurements": "This method missed its check: for six elements, differences between mean shifts were 0.32 V off, where 0.25 was allowed and predicting no change gives 0.44. That supports a large change's direction, and not its size. The other quantities are unchecked. No measured shift was compared for Nb. No measured shift was compared for Tb.", "limits": "There is no silicon channel, gate metal or fixed charge, and the layer was put at the interface by hand. The potentials have no explicit long-range electrostatics. PET-MAD's energies favour large dipoles more than r²SCAN's do, so it probably exaggerates differences between layers. The slab's free faces can set its gap. The melt's height is fixed by an assumed volume for each oxide, which the added thickness mostly repeats.", "note": "This is one small glass. Its step scatters from glass to glass by 0.6 to 1.2 V, depending on the layer, so only the mean of many is a prediction. A state's shares are as our DFT code divides it among the atoms, and another division would give other shares.", "caution": "Some of these results are doubtful; see the notes after them.", "zero_of_the_shifts": "The blank only adds HfO₂ to HfO₂, which should shift nothing, yet its vacuum step lies 0.26 ± 0.05 V from that of the stack with no layer, for an unknown cause. So the zero of these shifts is unsure by about that much, and those from the blank were mostly more negative than the measured ones. This layer's mean shift is negative from the blank and positive from the stack with no layer, so the calculation doesn't show which way it moves a threshold.", "threshold_shift_of_all_cells_V": {"mean": -0.138, "standard_error": 0.072, "cells": 128, "mean_from_the_stack_with_no_layer": 0.127}, "r2SCAN": {"vacuum_step_hafnia_less_silica_eV": -1.542, "slab_gap_eV": 4.14, "highest_filled_state_shares": {"Si": 0.0, "O": 0.95, "Hf": 0.05, "Tb": 0.0, "Nb": 0.0}, "lowest_empty_state_shares": {"Si": 0.0, "O": 0.33, "Hf": 0.12, "Tb": 0.02, "Nb": 0.53}, "threshold_shift_V": -0.48, "largest_force_left_eV_per_angstrom": 0.116, "dopants": {"Nb": {"effective_coordination_number": 4.35, "oxygen_bond_angstrom": 1.899, "share_of_its_oxygens_on_Si": 0.16, "share_of_its_oxygens_on_Hf": 0.53}, "Tb": {"effective_coordination_number": 4.76, "oxygen_bond_angstrom": 2.241, "share_of_its_oxygens_on_Si": 0.42, "share_of_its_oxygens_on_Hf": 0.42}}, "Si_O_Si_bridges": 43, "oxygens_on_one_Si": 10, "O_O_bonds": 0}, "structure_from_the_learned_potentials": {"cell_angstrom": [10.5, 10.5, 30.0], "elements": "Si O Si O Si O Si Si O O O Si O Si O O O Si O O O O Si O Si O O O O Si O O O O O O Si Si Si Si Si O O O O O Si O O O O O O O O O Si O O O Si Si O O O Si O Si O O Si Si O O Hf Hf O O Hf O Hf O O O O Hf Hf O Hf O Hf O O Hf O O O O O Hf O Hf O O O O Hf O O O O Hf O O Hf O O Hf Hf O O Hf O Hf Hf O Hf O O O Hf O O O Hf O O O O O O Hf Hf O O Tb Tb Nb O O O O Tb Nb O O O O O O Nb Nb Tb O O O O O", "tags": "010100001111110111111101100110010010111010000111100000100001010011010010121221122121122112221112211121211111221211112211122212121221221222121222111111111111111111111111", "positions_angstrom": [[3.743, 9.258, 7.486], [5.882, 3.061, 11.068], [0.996, 9.025, 6.644], [5.945, 1.229, 14.171], [5.669, 6.847, 7.652], [3.729, 0.395, 7.7], [1.188, 6.043, 6.325], [9.689, 3.949, 6.094], [2.271, 0.722, 12.863], [1.871, 8.589, 12.988], [9.904, 3.97, 12.499], [8.714, 1.183, 9.554], [1.189, 7.809, 10.58], [3.636, 5.103, 11.812], [6.398, 7.084, 9.077], [9.27, 5.676, 14.487], [5.18, 5.201, 12.466], [8.896, 6.34, 15.932], [0.227, 4.46, 10.079], [8.74, 10.369, 10.487], [7.171, 3.84, 13.223], [2.788, 4.057, 12.612], [3.985, 4.706, 6.446], [3.53, 1.799, 10.89], [2.393, 9.851, 13.812], [5.349, 4.508, 5.521], [6.988, 3.467, 7.354], [8.95, 2.493, 10.501], [3.947, 9.757, 14.248], [10.188, 5.199, 8.759], [9.614, 4.097, 7.721], [0.922, 2.174, 11.223], [8.946, 6.193, 9.044], [3.477, 3.138, 6.685], [3.1, 6.611, 11.81], [4.702, 2.614, 8.767], [6.471, 4.346, 11.858], [10.493, 5.005, 13.644], [4.462, 2.972, 10.279], [4.295, 1.884, 7.382], [10.247, 3.284, 11.089], [2.595, 9.152, 6.337], [4.532, 5.652, 7.697], [8.241, 4.316, 5.388], [0.747, 9.041, 8.255], [3.843, 4.473, 10.325], [1.649, 7.284, 12.062], [8.089, 7.872, 10.917], [0.664, 6.252, 12.791], [8.18, 1.117, 6.35], [0.695, 7.567, 5.978], [9.844, 1.242, 8.36], [0.072, 10.287, 6.156], [0.232, 5.026, 5.508], [1.826, 10.328, 10.358], [2.716, 5.594, 5.921], [6.854, 4.629, 6.203], [5.634, 1.477, 6.57], [7.288, 1.22, 8.761], [8.802, 1.323, 14.699], [9.772, 1.103, 6.708], [8.261, 9.315, 11.648], [5.046, 8.304, 7.149], [3.22, 8.6, 8.879], [7.331, 5.336, 10.924], [7.687, 6.632, 9.983], [6.85, 6.189, 6.713], [1.742, 8.923, 9.536], [0.929, 5.877, 7.936], [10.278, 2.436, 5.91], [2.125, 1.117, 11.261], [7.044, 1.832, 7.265], [9.292, 9.252, 12.869], [3.033, 3.111, 22.599], [7.083, 4.679, 17.638], [1.784, 6.603, 24.185], [5.888, 4.857, 24.609], [5.112, 4.99, 17.467], [3.388, 10.037, 20.38], [0.638, 4.854, 24.612], [1.785, 3.105, 24.185], [5.647, 10.08, 19.705], [8.283, 3.104, 22.6], [5.861, 7.652, 13.83], [9.544, 1.213, 20.918], [9.696, 8.353, 23.081], [7.035, 3.105, 24.186], [1.61, 4.686, 20.511], [2.615, 2.845, 20.333], [0.64, 8.354, 24.606], [4.447, 8.357, 23.081], [5.562, 10.107, 22.796], [4.02, 3.924, 15.254], [8.455, 2.925, 20.417], [4.218, 8.244, 21.01], [0.64, 1.355, 24.608], [8.282, 6.608, 22.599], [1.779, 3.175, 18.485], [2.201, 5.397, 17.276], [7.457, 9.86, 20.702], [3.081, 4.858, 24.557], [8.641, 6.702, 20.458], [0.31, 6.602, 22.796], [2.694, 1.908, 16.317], [7.206, 5.977, 19.228], [9.465, 8.58, 20.978], [0.111, 10.222, 19.929], [0.098, 6.532, 19.587], [0.312, 3.105, 22.795], [3.031, 10.104, 22.598], [5.136, 7.727, 18.059], [9.697, 4.853, 23.082], [4.631, 5.094, 20.975], [9.606, 3.352, 18.894], [3.411, 3.71, 17.18], [6.076, 1.007, 17.606], [8.332, 1.359, 24.557], [1.783, 10.104, 24.182], [1.91, 6.728, 20.666], [4.213, 1.397, 20.939], [6.884, 7.91, 20.701], [9.697, 1.356, 23.082], [5.889, 1.355, 24.611], [7.033, 6.606, 24.184], [0.46, 4.733, 18.528], [3.082, 8.355, 24.556], [5.257, 6.704, 20.014], [3.081, 1.357, 24.55], [6.882, 3.211, 19.087], [8.329, 4.856, 24.554], [4.447, 4.856, 23.082], [9.108, 4.824, 21.041], [8.332, 8.356, 24.557], [8.281, 10.107, 22.6], [2.121, 0.11, 17.049], [5.561, 3.106, 22.797], [3.032, 6.606, 22.599], [5.89, 8.358, 24.608], [4.192, 2.904, 18.948], [0.308, 10.104, 22.796], [6.984, 1.409, 20.702], [4.449, 1.355, 23.08], [7.035, 10.106, 24.186], [5.561, 6.607, 22.794], [1.628, 8.837, 20.336], [6.612, 9.382, 17.639], [2.454, 2.795, 14.248], [7.301, 2.344, 14.515], [3.464, 0.131, 18.493], [1.365, 10.172, 15.041], [2.451, 8.552, 17.054], [7.032, 9.55, 15.425], [5.505, 5.541, 14.816], [5.884, 9.426, 13.938], [8.372, 9.817, 18.968], [0.878, 4.139, 14.644], [0.442, 0.052, 18.018], [3.232, 6.626, 19.281], [7.251, 6.158, 16.105], [1.698, 1.015, 20.433], [5.624, 1.607, 19.262], [3.447, 7.051, 17.239], [9.509, 9.692, 14.898], [6.806, 9.779, 12.29], [9.36, 5.371, 17.198], [7.01, 3.397, 16.029], [3.96, 6.816, 15.527], [9.32, 7.878, 16.03]]}, "structure_after_r2SCAN": {"cell_angstrom": [10.5, 10.5, 30.0], "elements": "Si O Si O Si O Si Si O O O Si O Si O O O Si O O O O Si O Si O O O O Si O O O O O O Si Si Si Si Si O O O O O Si O O O O O O O O O Si O O O Si Si O O O Si O Si O O Si Si O O Hf Hf O O Hf O Hf O O O O Hf Hf O Hf O Hf O O Hf O O O O O Hf O Hf O O O O Hf O O O O Hf O O Hf O O Hf Hf O O Hf O Hf Hf O Hf O O O Hf O O O Hf O O O O O O Hf Hf O O Tb Tb Nb O O O O Tb Nb O O O O O O Nb Nb Tb O O O O O", "tags": "010100001111110111111101100110010010111010000111100000100001010011010010121221122121122112221112211121211111221211112211122212121221221222121222111111111111111111111111", "positions_angstrom": [[3.743, 9.258, 7.486], [5.86, 3.078, 11.084], [0.996, 9.025, 6.644], [5.972, 1.293, 14.148], [5.669, 6.847, 7.652], [3.729, 0.395, 7.7], [1.188, 6.043, 6.325], [9.689, 3.949, 6.094], [2.3, 0.734, 12.822], [1.891, 8.61, 13.02], [9.907, 3.999, 12.503], [8.715, 1.199, 9.548], [1.179, 7.862, 10.591], [3.638, 5.165, 11.768], [6.398, 7.084, 9.077], [9.292, 5.761, 14.45], [5.175, 5.254, 12.428], [8.931, 6.449, 15.887], [0.234, 4.465, 10.078], [8.776, 10.377, 10.46], [7.165, 3.907, 13.213], [2.764, 4.139, 12.563], [3.985, 4.706, 6.446], [3.502, 1.85, 10.868], [2.44, 9.892, 13.795], [5.349, 4.508, 5.521], [6.988, 3.467, 7.354], [8.945, 2.514, 10.495], [3.995, 9.806, 14.216], [10.188, 5.199, 8.759], [9.614, 4.097, 7.721], [0.899, 2.182, 11.243], [8.946, 6.193, 9.044], [3.477, 3.138, 6.685], [3.119, 6.68, 11.764], [4.702, 2.614, 8.767], [6.458, 4.379, 11.84], [10.506, 5.058, 13.62], [4.454, 3.005, 10.268], [4.295, 1.884, 7.382], [10.238, 3.304, 11.094], [2.595, 9.152, 6.337], [4.532, 5.652, 7.697], [8.241, 4.316, 5.388], [0.747, 9.041, 8.255], [3.856, 4.514, 10.291], [1.666, 7.332, 12.057], [8.084, 7.884, 10.911], [0.681, 6.284, 12.753], [8.18, 1.117, 6.35], [0.695, 7.567, 5.978], [9.844, 1.242, 8.36], [0.072, 10.287, 6.156], [0.232, 5.026, 5.508], [1.833, 10.368, 10.314], [2.716, 5.594, 5.921], [6.854, 4.629, 6.203], [5.634, 1.477, 6.57], [7.288, 1.22, 8.761], [8.824, 1.423, 14.657], [9.772, 1.103, 6.708], [8.283, 9.334, 11.617], [5.046, 8.304, 7.149], [3.22, 8.6, 8.879], [7.331, 5.342, 10.9], [7.69, 6.642, 9.977], [6.85, 6.189, 6.713], [1.744, 8.946, 9.53], [0.929, 5.877, 7.936], [10.278, 2.436, 5.91], [2.115, 1.142, 11.237], [7.044, 1.832, 7.265], [9.322, 9.274, 12.832], [3.059, 3.267, 22.531], [7.13, 4.806, 17.577], [1.81, 6.759, 24.117], [5.913, 5.014, 24.541], [5.148, 5.123, 17.35], [3.416, 10.181, 20.325], [0.663, 5.01, 24.544], [1.81, 3.261, 24.117], [5.686, 10.219, 19.642], [8.308, 3.261, 22.532], [5.916, 7.726, 13.781], [9.554, 1.354, 20.852], [9.722, 8.509, 23.013], [7.06, 3.262, 24.118], [1.653, 4.833, 20.437], [2.658, 2.985, 20.262], [0.666, 8.51, 24.538], [4.472, 8.513, 23.013], [5.587, 10.263, 22.728], [4.011, 4.021, 15.177], [8.466, 3.07, 20.349], [4.25, 8.393, 20.944], [0.665, 1.512, 24.54], [8.307, 6.764, 22.531], [1.806, 3.302, 18.429], [2.232, 5.531, 17.226], [7.495, 10.018, 20.636], [3.106, 5.015, 24.489], [8.678, 6.849, 20.384], [0.336, 6.758, 22.728], [2.743, 2.026, 16.286], [7.23, 6.106, 19.174], [9.496, 8.734, 20.914], [0.144, 10.367, 19.88], [0.133, 6.678, 19.527], [0.338, 3.262, 22.727], [3.057, 10.261, 22.53], [5.182, 7.846, 17.997], [9.723, 5.01, 23.014], [4.667, 5.241, 20.908], [9.635, 3.485, 18.849], [3.437, 3.843, 17.106], [6.11, 1.124, 17.527], [8.357, 1.515, 24.489], [1.809, 10.26, 24.114], [1.946, 6.876, 20.601], [4.249, 1.545, 20.871], [6.924, 8.067, 20.624], [9.723, 1.512, 23.014], [5.915, 1.512, 24.543], [7.059, 6.762, 24.116], [0.494, 4.865, 18.481], [3.107, 8.512, 24.488], [5.296, 6.854, 19.953], [3.107, 1.513, 24.482], [6.903, 3.34, 19.009], [8.354, 5.013, 24.486], [4.472, 5.013, 23.014], [9.136, 4.977, 20.97], [8.358, 8.512, 24.489], [8.307, 10.263, 22.532], [2.159, 0.245, 17.014], [5.586, 3.262, 22.729], [3.058, 6.762, 22.531], [5.916, 8.514, 24.54], [4.227, 3.044, 18.872], [0.334, 10.261, 22.728], [7.001, 1.554, 20.626], [4.475, 1.512, 23.012], [7.061, 10.262, 24.118], [5.586, 6.764, 22.726], [1.665, 8.986, 20.272], [6.676, 9.489, 17.574], [2.445, 2.845, 14.196], [7.312, 2.42, 14.503], [3.509, 0.308, 18.451], [1.423, 10.268, 15.017], [2.528, 8.7, 17.021], [7.103, 9.626, 15.354], [5.535, 5.623, 14.783], [5.935, 9.496, 13.886], [8.417, 9.964, 18.903], [0.898, 4.226, 14.646], [0.49, 0.198, 17.978], [3.272, 6.765, 19.221], [7.29, 6.295, 16.058], [1.728, 1.164, 20.386], [5.646, 1.731, 19.175], [3.488, 7.17, 17.18], [9.563, 9.793, 14.85], [6.838, 9.846, 12.237], [9.372, 5.482, 17.159], [7.02, 3.501, 15.998], [3.981, 6.93, 15.463], [9.389, 7.971, 15.996]]}, "notes_on_the_results": {"known_limit": "Where our DFT code holds a lanthanide's 4f shell in the core, it uses pslibrary's PAW files with an added f projector. That projector was set by agreement with VASP, so a repeat in VASP isn't wholly independent. "}, "run_times": ["melt and quench of 2 cells with the learned potential PET-MAD, 64 runs (168 atoms): 2,110 to 5,756 s each on 4 vCPUs (AMD EPYC, Intel Xeon).", "r²SCAN relaxation in our DFT code, 128 runs (168 atoms): 141 to 1,227 s each on 16 vCPUs (AMD EPYC, Intel Xeon).", "HSE06 single point in our DFT code, 4 runs (168 atoms): 643 to 1,823 s each on 16 vCPUs (AMD EPYC, Intel Xeon)."]}